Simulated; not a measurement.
{"formula": "Cu2HgSiTeS3", "space_group": "Cm", "property": "band gap", "method": {"name": "HSE06, without phonons or spin–orbit coupling, but for the values that name the coupling", "program": "dft", "known_error": "In our tests on 80 compounds of Cu or Ag, HSE06 missed the measured gap by 0.35 eV on average, and was usually too narrow."}, "notes": ["HSE06's band edges were sought on its k-mesh, at points where the ground state's bands lie at or near their edges, and where its own levels pointed to a narrower gap. So a place that symmetry doesn't fix is usually taken from those bands, and is only rough.", "The change that spin–orbit coupling makes to the gap is from HSE06 made self-consistent with it.", "Coordinates of k are in the reciprocal axes of the conventional cell.", "The remaining notes are on the crystal's structure and ground state.", "The ground state's two gaps alone don't show whether spin–orbit coupling has inverted the bands."], "structure": {"cell": {"a": 8.026, "b": 7.975, "c": 6.559, "beta": 125.86}, "sites": [["Cu", "4b", 0, 0.2242, 0], ["Hg", "2a", 0.4974, 0, 0.4831], ["Si", "2a", 0.9566, 0, 0.454], ["Te", "2a", 0.341, 0, 0.7563], ["S", "2a", 0.8876, 0, 0.7272], ["S", "4b", 0.348, 0.2834, 0.2122]], "relaxed_in": "r²SCAN", "starting_structure": "a calculated one from the Open Quantum Materials Database"}, "values": {"band_gap_eV": 1.21, "gap_type": "indirect", "valence_top_at": "near k = (0.82, 0, −0.3)", "conduction_bottom_at": "Γ", "least_direct_gap_eV": 1.25, "least_direct_gap_at": "Γ", "band_gap_with_spin_orbit_eV": 1.21, "gap_type_with_spin_orbit": "direct, or nearly so", "least_direct_gap_with_spin_orbit_eV": 1.21}, "ground_state": {"method": "r²SCAN", "program": "dft", "energy_above_hull_meV_per_atom": 91, "band_gap_eV": 0.52, "band_gap_with_spin_orbit_eV": 0.52, "magnetic_order": "none"}, "run_times": {"this_property": ["HSE06 single point with band energies, 2 runs (8 atoms): 28 s (80 k-points, bands at 3 k-points) and 37 s (75 k-points, bands at 4 k-points) on 16 vCPUs (AMD EPYC).", "HSE06+SOC single point with band energies (8 atoms, 75 k-points, bands at 2 k-points): 4.0 min on 16 vCPUs (AMD EPYC).", "Together these used 81 vCPU-minutes."]}}